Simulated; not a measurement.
{"formula": "NaCu4F8", "space_group": "C2/m", "property": "magnetic ground state among collinear orders", "method": {"name": "r²SCAN+U (U = 3 eV on Cu)", "program": "dft", "known_error": "It can choose the wrong order, or give one to a crystal that really has none, and on three antiferromagnets of divalent Cu in our tests, r²SCAN with a U made the strongest coupling 1.3 to 1.9 times the measured one. Its competing phases and elements may have used any of our builds. Put on one zero, their energies agreed within 0.13 meV per atom in nine of ten, but about one magnetic run in fifty ended in another state."}, "notes": ["The moments are spins alone, and a site's is that within a sphere whose radius is about 0.4 of its atom's shortest bond.", "A label such as Cu1 counts that element's sites, in the structure's order."], "caution": "Some of these results are doubtful; see the notes after them.", "structure": {"cell": {"a": 10.816, "b": 5.92, "c": 7.396, "beta": 129.77}, "sites": [["Na", "2a", 0, 0, 0], ["Cu", "4h", 0, 0.2483, 0.5], ["Cu", "4i", 0.2737, 0, 0.0084], ["F", "4i", 0.0082, 0, 0.3309], ["F", "4i", 0.4818, 0, 0.654], ["F", "8j", 0.2193, 0.2349, 0.1437]], "relaxed_in": "r²SCAN+U (U = 3 eV on Cu)", "starting_structure": "a calculated one from the Alexandria database"}, "values": {"magnetic_order": "ferromagnetic", "kind_of_order_is_decided_in_this_method": false, "net_moment_μB_per_formula_unit": 3.0, "magnetisation_T": 0.19, "site_moments_μB": {"Cu1": 0.63, "Cu2": 0.6, "F1": 0.07, "F2": 0.07, "F3": 0.07}, "spin_polarisation_at_fermi_level_percent": -100, "whole_band_gap_of_the_insulating_spin_eV": 4.61, "list_of_orders": [{"order": "parallel spins", "energy_meV_per_magnetic_atom": 0}, {"order": "spins opposed in none of the Cu1–Cu1 pairs at 2.94 Å, all of the Cu1–Cu2 pairs at 3.17 Å and all of the Cu2–Cu2 pairs at 4.98 Å", "energy_meV_per_magnetic_atom": 0.7}, {"order": "spins opposed in none of the Cu1–Cu1 pairs at 2.94 Å, none of the Cu1–Cu2 pairs at 3.17 Å and all of the Cu2–Cu2 pairs at 4.98 Å", "energy_meV_per_magnetic_atom": 1.0}, {"order": "spins opposed in all of the Cu1–Cu1 pairs at 2.94 Å, none of the Cu1–Cu2 pairs at 3.17 Å and all of the Cu2–Cu2 pairs at 4.98 Å", "energy_meV_per_magnetic_atom": 3.7}]}, "ground_state": {"method": "r²SCAN+U", "program": "dft", "energy_above_hull_meV_per_atom": 108}, "notes_on_the_results": {"notes": ["By their coarse meshes of k-points, the list's energies can be several meV off.", "The polarisation is averaged over about 0.1 eV, and is negative since it favours the minority spin.", "The lowest calculated mixture of competing phases rests on the fitted energy of Cu, with which that metal's compounds are usually off by 0.1 eV for each of its atoms, and seldom by over 0.3. Alloys and other metal-rich compounds of Cu are left out in r²SCAN+U, and one of them might lower the mixture.", "The magnetic order is undecided, since the lowest states are too close to rank with confidence. One of them has opposed spins and no net moment, and the values are for another.", "This is the lowest state found from 29 collinear starts. The list's distances and energies, per Cu, are from rougher runs with fewer k-points, on the structure relaxed from parallel spins. With the full k-points, and relaxed only where that promised a gain, the best other state lies 0.7 meV per Cu higher. The list leaves out further states, from +1.7 up.", "The electrons with a U may settle in several states, and this is the lowest that a search found in this cell.", "The ground state's Fermi level lies less than 0.1 eV above a gap of about 2.2 eV, with 1 electron between them for every 13 atoms. It is a half-metal, with its gap in the majority spin.", "The crystal comes out as a metal with its U, which suits insulators: a U favours moments, and an order of charges or orbitals that would open a gap can be missed."]}}